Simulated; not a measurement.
{"material": "amorphous Be₀.₉Si₀.₁O₁.₁ on GaN", "family": "amorphous insulators on GaN and silicon carbide", "design": {"channel": "GaN", "host": "Be", "guest": "Si", "share": 0.1, "nitrogen": 0}, "what": "one periodic stack of amorphous Be₀.₉Si₀.₁O₁.₁ and GaN(0001), with two interfaces", "formula": "Be66Ga120H18N120O89Si7", "method": "Quenched from the melt with the learned potential PET-MAD, and partly relaxed in r²SCAN with the channel's inner planes held. The barriers use this stack's line-up, HSE06 edges for the channel, and dielectric-dependent PBE0 edges for the vibrating glass. The channel is two mirrored halves, whose backs are capped with hydrogen and face each other across a gap.", "check_against_measurements": {"summary": "Barriers for holes were compared with 18 photoemission values from three groups, mostly of simple oxides on GaN. A change of insulator within one group's values was 0.63 eV off, against 1.03 eV for predicting no change, but among the metal oxides alone it was hardly better than predicting no change. Barriers for electrons failed the same check (1.6 eV off, no better than no change), and oxynitrides, the interface's own dipole and the other properties are unchecked.", "properties": {"barrier for holes": {"bar": "missed, with an error in a change of 0.63 eV, where 0.5 was allowed and predicting no change gives 1.03", "least_change_taken_as_resolved": "0.65 eV"}}, "failed": {"barrier for electrons": "an error in a change of 1.63 eV, against a bar of 0.50 and 1.60 for predicting no change"}}, "known_limit": "Against 12 measured cases on GaN and SiC, ten of this method's conduction edges were within about 0.8 eV, as often high as low. MgO's was about 3 eV too low, and that of an oxide of Al and Ti 1.5 eV too high. So a change in the barrier for electrons between insulators was no better than predicting none.", "caveats": ["By our own rule, a cell is partly crystallised if its cations' strongest Bragg peak is over half a perfect crystal's. Glassy ones have 0.15 to 0.4 of it, and some lie between.", "The hybrid's gaps of these glasses can miss those of real films by about 2 eV either way. Silica's is 9.9 eV against a measured 8.9 (Afanas'ev and Stesmans, 2000), and MgO's barriers on GaN are 2.3 eV for holes and 0.1 for electrons, against a measured 1.2 and 2.8 (Supardan and colleagues, 2019)."], "quench_ps": 14.1, "partly_crystallised": false, "strongest_bragg_peak_of_the_cations": 0.201, "barriers_ev": {"electrons": 2.403, "holes": 2.926}, "r2scan_gap_at_one_k_point_ev": 2.418, "largest_force_left_ev_angstrom": 0.108, "structure_from_learned_potential": {"lattice_angstrom": [[9.567, 5.524, 0.0], [-9.567, 5.524, 0.0], [0.0, 0.0, 46.195]], "sites_fractional": [["Ga", 0.9986, 0.5048, 0.6056], ["Ga", 0.1715, 0.8371, 0.6074], ["Ga", 0.0064, 0.0048, 0.6061], ["Ga", 0.1752, 0.3418, 0.6083], ["Ga", 0.3366, 0.6712, 0.6064], ["Ga", 0.3321, 0.1689, 0.6074], ["Ga", 0.5036, 0.5111, 0.6071], ["Ga", 0.6731, 0.8391, 0.6079], ["Ga", 0.5022, 0.0008, 0.6055], ["Ga", 0.6572, 0.328, 0.6086], ["Ga", 0.8411, 0.6719, 0.6058], ["Ga", 0.8375, 0.173, 0.6093], ["N", 0.1683, 0.6687, 0.5929], ["N", 0.3367, 0.0044, 0.5931], ["N", 0.1685, 0.1734, 0.593], ["N", 0.3357, 0.5068, 0.5924], ["N", 0.5051, 0.8361, 0.5927], ["N", 0.4975, 0.3394, 0.5939], ["N", 0.6743, 0.6732, 0.5933], ["N", 0.8381, 0.0069, 0.5945], ["N", 0.6701, 0.1683, 0.5937], ["N", 0.8258, 0.4963, 0.5936], ["N", 0.0082, 0.8394, 0.592], ["N", 0.005, 0.3382, 0.5945], ["Ga", 0.1672, 0.6671, 0.5509], ["Ga", 0.3333, 0.0005, 0.5511], ["Ga", 0.1672, 0.1679, 0.5512], ["Ga", 0.3332, 0.5005, 0.5509], ["Ga", 0.5008, 0.8334, 0.5509], ["Ga", 0.4997, 0.3343, 0.5517], ["Ga", 0.6675, 0.6675, 0.5512], ["Ga", 0.8336, 0.0011, 0.5517], ["Ga", 0.6677, 0.1673, 0.5515], ["Ga", 0.8314, 0.4989, 0.5512], ["Ga", 0.0015, 0.8343, 0.5506], ["Ga", 0.001, 0.3334, 0.5518], ["N", 0.0, 0.5, 0.5373], ["N", 0.1667, 0.8333, 0.5373], ["N", 0.0, 0.0, 0.5373], ["N", 0.1667, 0.3333, 0.5373], ["N", 0.3333, 0.6667, 0.5373], ["N", 0.3333, 0.1667, 0.5373], ["N", 0.5, 0.5, 0.5373], ["N", 0.6667, 0.8333, 0.5373], ["N", 0.5, 0.0, 0.5373], ["N", 0.6667, 0.3333, 0.5373], ["N", 0.8333, 0.6667, 0.5373], ["N", 0.8333, 0.1667, 0.5373], ["Ga", 0.0, 0.5, 0.4949], ["Ga", 0.1667, 0.8333, 0.4949], ["Ga", 0.0, 0.0, 0.4949], ["Ga", 0.1667, 0.3333, 0.4949], ["Ga", 0.3333, 0.6667, 0.4949], ["Ga", 0.3333, 0.1667, 0.4949], ["Ga", 0.5, 0.5, 0.4949], ["Ga", 0.6667, 0.8333, 0.4949], ["Ga", 0.5, 0.0, 0.4949], ["Ga", 0.6667, 0.3333, 0.4949], ["Ga", 0.8333, 0.6667, 0.4949], ["Ga", 0.8333, 0.1667, 0.4949], ["N", 0.1667, 0.6667, 0.4811], ["N", 0.3333, 1.0, 0.4811], ["N", 0.1667, 0.1667, 0.4811], ["N", 0.3333, 0.5, 0.4811], ["N", 0.5, 0.8333, 0.4811], ["N", 0.5, 0.3333, 0.4811], ["N", 0.6667, 0.6667, 0.4811], ["N", 0.8333, 1.0, 0.4811], ["N", 0.6667, 0.1667, 0.4811], ["N", 0.8333, 0.5, 0.4811], ["N", 0.0, 0.8333, 0.4811], ["N", 1.0, 0.3333, 0.4811], ["Ga", 0.1667, 0.6667, 0.4387], ["Ga", 0.3333, 1.0, 0.4387], ["Ga", 0.1667, 0.1667, 0.4387], ["Ga", 0.3333, 0.5, 0.4387], ["Ga", 0.5, 0.8333, 0.4387], ["Ga", 0.5, 0.3333, 0.4387], ["Ga", 0.6667, 0.6667, 0.4387], ["Ga", 0.8333, 1.0, 0.4387], ["Ga", 0.6667, 0.1667, 0.4387], ["Ga", 0.8333, 0.5, 0.4387], ["Ga", 0.0, 0.8333, 0.4387], ["Ga", 1.0, 0.3333, 0.4387], ["N", 0.0, 0.5, 0.4248], ["N", 0.1667, 0.8333, 0.4248], ["N", 0.0, 0.0, 0.4248], ["N", 0.1667, 0.3333, 0.4248], ["N", 0.3333, 0.6667, 0.4248], ["N", 0.3333, 0.1667, 0.4248], ["N", 0.5, 0.5, 0.4248], ["N", 0.6667, 0.8333, 0.4248], ["N", 0.5, 0.0, 0.4248], ["N", 0.6667, 0.3333, 0.4248], ["N", 0.8333, 0.6667, 0.4248], ["N", 0.8333, 0.1667, 0.4248], ["Ga", 0.0, 0.5, 0.3825], ["Ga", 0.1667, 0.8333, 0.3825], ["Ga", 0.0, 0.0, 0.3825], ["Ga", 0.1667, 0.3333, 0.3825], ["Ga", 0.3333, 0.6667, 0.3825], ["Ga", 0.3333, 0.1667, 0.3825], ["Ga", 0.5, 0.5, 0.3825], ["Ga", 0.6667, 0.8333, 0.3825], ["Ga", 0.5, 0.0, 0.3825], ["Ga", 0.6667, 0.3333, 0.3825], ["Ga", 0.8333, 0.6667, 0.3825], ["Ga", 0.8333, 0.1667, 0.3825], ["N", 0.1667, 0.6667, 0.3686], ["N", 0.3333, 1.0, 0.3686], ["N", 0.1667, 0.1667, 0.3686], ["N", 0.3333, 0.5, 0.3686], ["N", 0.5, 0.8333, 0.3686], ["N", 0.5, 0.3333, 0.3686], ["N", 0.6667, 0.6667, 0.3686], ["N", 0.8333, 1.0, 0.3686], ["N", 0.6667, 0.1667, 0.3686], ["N", 0.8333, 0.5, 0.3686], ["N", 0.0, 0.8333, 0.3686], ["N", 1.0, 0.3333, 0.3686], ["H", 0.3333, 1.0, 0.3465], ["H", 0.1667, 0.1667, 0.3465], ["H", 0.3333, 0.5, 0.3465], ["H", 0.5, 0.8333, 0.3465], ["H", 0.6667, 0.6667, 0.3465], ["H", 0.6667, 0.1667, 0.3465], ["H", 0.8333, 0.5, 0.3465], ["H", 0.0, 0.8333, 0.3465], ["H", 1.0, 0.3333, 0.3465], ["Ga", 0.0055, 0.4914, 0.9991], ["Ga", 0.16, 0.8249, 0.9982], ["Ga", 0.9951, 0.9879, 0.0009], ["Ga", 0.1743, 0.3295, 0.9998], ["Ga", 0.3354, 0.6642, 0.0011], ["Ga", 0.334, 0.1618, 0.0011], ["Ga", 0.5049, 0.5063, 0.9978], ["Ga", 0.6655, 0.8361, 0.9979], ["Ga", 0.5012, 0.0021, 0.0011], ["Ga", 0.6715, 0.334, 0.0024], ["Ga", 0.8344, 0.6609, 0.9998], ["Ga", 0.8325, 0.1633, 0.0005], ["N", 0.1662, 0.6624, 0.0131], ["N", 0.3291, 0.9928, 0.0132], ["N", 0.1647, 0.1579, 0.0137], ["N", 0.3364, 0.4973, 0.0143], ["N", 0.4987, 0.8341, 0.0144], ["N", 0.5006, 0.3348, 0.0126], ["N", 0.6714, 0.6708, 0.0131], ["N", 0.8321, 0.9972, 0.0137], ["N", 0.6679, 0.1658, 0.0154], ["N", 0.841, 0.4973, 0.0144], ["N", 0.9994, 0.825, 0.0151], ["N", 0.0044, 0.3255, 0.0138], ["Ga", 0.1664, 0.6664, 0.0556], ["Ga", 0.3322, 0.9981, 0.0559], ["Ga", 0.1659, 0.1654, 0.0561], ["Ga", 0.334, 0.4996, 0.0561], ["Ga", 0.5003, 0.8334, 0.0562], ["Ga", 0.4999, 0.3345, 0.0557], ["Ga", 0.6676, 0.6678, 0.0554], ["Ga", 0.8326, 0.9991, 0.0559], ["Ga", 0.6671, 0.1664, 0.0569], ["Ga", 0.8354, 0.5006, 0.0563], ["Ga", 0.0001, 0.8319, 0.0564], ["Ga", 0.0007, 0.3324, 0.056], ["N", 0.0, 0.5, 0.0701], ["N", 0.1667, 0.8333, 0.0701], ["N", 0.0, 0.0, 0.0701], ["N", 0.1667, 0.3333, 0.0701], ["N", 0.3333, 0.6667, 0.0701], ["N", 0.3333, 0.1667, 0.0701], ["N", 0.5, 0.5, 0.0701], ["N", 0.6667, 0.8333, 0.0701], ["N", 0.5, 0.0, 0.0701], ["N", 0.6667, 0.3333, 0.0701], ["N", 0.8333, 0.6667, 0.0701], ["N", 0.8333, 0.1667, 0.0701], ["Ga", 0.0, 0.5, 0.1124], ["Ga", 0.1667, 0.8333, 0.1124], ["Ga", 0.0, 0.0, 0.1124], ["Ga", 0.1667, 0.3333, 0.1124], ["Ga", 0.3333, 0.6667, 0.1124], ["Ga", 0.3333, 0.1667, 0.1124], ["Ga", 0.5, 0.5, 0.1124], ["Ga", 0.6667, 0.8333, 0.1124], ["Ga", 0.5, 0.0, 0.1124], ["Ga", 0.6667, 0.3333, 0.1124], ["Ga", 0.8333, 0.6667, 0.1124], ["Ga", 0.8333, 0.1667, 0.1124], ["N", 0.1667, 0.6667, 0.1263], ["N", 0.3333, 1.0, 0.1263], ["N", 0.1667, 0.1667, 0.1263], ["N", 0.3333, 0.5, 0.1263], ["N", 0.5, 0.8333, 0.1263], ["N", 0.5, 0.3333, 0.1263], ["N", 0.6667, 0.6667, 0.1263], ["N", 0.8333, 1.0, 0.1263], ["N", 0.6667, 0.1667, 0.1263], ["N", 0.8333, 0.5, 0.1263], ["N", 0.0, 0.8333, 0.1263], ["N", 1.0, 0.3333, 0.1263], ["Ga", 0.1667, 0.6667, 0.1687], ["Ga", 0.3333, 1.0, 0.1687], ["Ga", 0.1667, 0.1667, 0.1687], ["Ga", 0.3333, 0.5, 0.1687], ["Ga", 0.5, 0.8333, 0.1687], ["Ga", 0.5, 0.3333, 0.1687], ["Ga", 0.6667, 0.6667, 0.1687], ["Ga", 0.8333, 1.0, 0.1687], ["Ga", 0.6667, 0.1667, 0.1687], ["Ga", 0.8333, 0.5, 0.1687], ["Ga", 0.0, 0.8333, 0.1687], ["Ga", 1.0, 0.3333, 0.1687], ["N", 0.0, 0.5, 0.1825], ["N", 0.1667, 0.8333, 0.1825], ["N", 0.0, 0.0, 0.1825], ["N", 0.1667, 0.3333, 0.1825], ["N", 0.3333, 0.6667, 0.1825], ["N", 0.3333, 0.1667, 0.1825], ["N", 0.5, 0.5, 0.1825], ["N", 0.6667, 0.8333, 0.1825], ["N", 0.5, 0.0, 0.1825], ["N", 0.6667, 0.3333, 0.1825], ["N", 0.8333, 0.6667, 0.1825], ["N", 0.8333, 0.1667, 0.1825], ["Ga", 0.0, 0.5, 0.2249], ["Ga", 0.1667, 0.8333, 0.2249], ["Ga", 0.0, 0.0, 0.2249], ["Ga", 0.1667, 0.3333, 0.2249], ["Ga", 0.3333, 0.6667, 0.2249], ["Ga", 0.3333, 0.1667, 0.2249], ["Ga", 0.5, 0.5, 0.2249], ["Ga", 0.6667, 0.8333, 0.2249], ["Ga", 0.5, 0.0, 0.2249], ["Ga", 0.6667, 0.3333, 0.2249], ["Ga", 0.8333, 0.6667, 0.2249], ["Ga", 0.8333, 0.1667, 0.2249], ["N", 0.1667, 0.6667, 0.2387], ["N", 0.3333, 1.0, 0.2387], ["N", 0.1667, 0.1667, 0.2387], ["N", 0.3333, 0.5, 0.2387], ["N", 0.5, 0.8333, 0.2387], ["N", 0.5, 0.3333, 0.2387], ["N", 0.6667, 0.6667, 0.2387], ["N", 0.8333, 1.0, 0.2387], ["N", 0.6667, 0.1667, 0.2387], ["N", 0.8333, 0.5, 0.2387], ["N", 0.0, 0.8333, 0.2387], ["N", 1.0, 0.3333, 0.2387], ["H", 0.3333, 1.0, 0.2608], ["H", 0.1667, 0.1667, 0.2608], ["H", 0.3333, 0.5, 0.2608], ["H", 0.5, 0.8333, 0.2608], ["H", 0.6667, 0.6667, 0.2608], ["H", 0.6667, 0.1667, 0.2608], ["H", 0.8333, 0.5, 0.2608], ["H", 0.0, 0.8333, 0.2608], ["H", 1.0, 0.3333, 0.2608], ["O", 0.484, 0.9795, 0.6465], ["O", 0.4738, 0.0353, 0.8678], ["O", 0.0649, 0.1024, 0.7478], ["Be", 0.1874, 0.5758, 0.9466], ["Be", 0.5525, 0.0241, 0.7648], ["O", 0.261, 0.3069, 0.7861], ["Be", 0.2017, 0.6316, 0.8861], ["Be", 0.4678, 0.5784, 0.7073], ["Be", 0.6771, 0.5677, 0.7444], ["O", 0.1902, 0.7814, 0.8701], ["O", 0.892, 0.6785, 0.8197], ["Be", 0.0234, 0.8086, 0.8072], ["O", 0.694, 0.993, 0.8348], ["Si", 0.2284, 0.1975, 0.759], ["O", 0.0856, 0.4199, 0.7905], ["O", 0.959, 0.9225, 0.9638], ["O", 0.3094, 0.4629, 0.6953], ["Be", 0.8503, 0.7638, 0.7622], ["Be", 0.8208, 0.1096, 0.8184], ["O", 0.2681, 0.081, 0.7717], ["O", 0.9551, 0.2934, 0.9126], ["Be", 0.1716, 0.4037, 0.6766], ["Si", 0.3847, 0.7531, 0.7986], ["O", 0.2403, 0.3773, 0.8356], ["O", 0.1997, 0.8164, 0.6464], ["Be", 0.652, 0.0139, 0.9489], ["O", 0.525, 0.0608, 0.9617], ["Be", 0.2041, 0.0377, 0.8382], ["O", 0.8049, 0.2456, 0.8015], ["O", 0.8843, 0.0997, 0.7057], ["Be", 0.2108, 0.158, 0.8933], ["O", 0.43, 0.3432, 0.6839], ["O", 0.848, 0.2125, 0.6487], ["O", 0.5271, 0.3049, 0.8678], ["Be", 0.8059, 0.1596, 0.726], ["O", 0.8101, 0.827, 0.8604], ["Be", 0.8709, 0.8765, 0.8916], ["O", 0.6646, 0.8273, 0.6472], ["O", 0.8495, 0.6355, 0.9602], ["Be", 0.2808, 0.9386, 0.8856], ["Be", 0.9037, 0.1962, 0.6802], ["Be", 0.3176, 0.5434, 0.843], ["Be", 0.9278, 0.0085, 0.7693], ["O", 0.8377, 0.6617, 0.7345], ["O", 0.6283, 0.0282, 0.9154], ["O", 0.3158, 0.9442, 0.9184], ["Si", 0.097, 0.2333, 0.8464], ["Be", 0.563, 0.563, 0.9277], ["O", 0.7085, 0.1853, 0.7046], ["Be", 0.9627, 0.1684, 0.9001], ["Be", 0.2141, 0.7994, 0.9325], ["Be", 0.6991, 0.8052, 0.6793], ["O", 0.0314, 0.5663, 0.7471], ["O", 0.2566, 0.0645, 0.8721], ["Be", 0.95, 0.6044, 0.7255], ["Be", 0.4249, 0.1522, 0.8578], ["O", 0.8115, 0.1632, 0.9604], ["Si", 0.2632, 0.2271, 0.9414], ["Be", 0.1605, 0.7062, 0.756], ["O", 0.2224, 0.3182, 0.9614], ["Be", 0.4706, 0.7015, 0.888], ["O", 0.1966, 0.8464, 0.7403], ["O", 0.0211, 0.3563, 0.6839], ["O", 0.4718, 0.0298, 0.7364], ["Be", 0.0201, 0.6478, 0.8725], ["O", 0.4662, 0.1297, 0.6872], ["O", 0.5492, 0.7144, 0.691], ["Be", 0.6042, 0.4057, 0.8443], ["O", 0.841, 0.8167, 0.687], ["Be", 0.5098, 0.6964, 0.6573], ["O", 0.8517, 0.4659, 0.9169], ["O", 0.5885, 0.2631, 0.6454], ["O", 0.4915, 0.5498, 0.6452], ["Be", 0.9316, 0.3016, 0.9455], ["Be", 0.7808, 0.5329, 0.8995], ["O", 0.2459, 0.7237, 0.7825], ["Be", 0.5594, 0.1275, 0.6616], ["O", 0.6967, 0.3514, 0.9628], ["O", 0.3687, 0.7085, 0.647], ["Be", 0.4432, 0.2323, 0.6654], ["O", 0.1255, 0.8042, 0.9583], ["O", 0.394, 0.8423, 0.8285], ["O", 0.1263, 0.1044, 0.9243], ["O", 0.5476, 0.5299, 0.7275], ["O", 0.2176, 0.3622, 0.6475], ["O", 0.5283, 0.5661, 0.9602], ["O", 0.6193, 0.8604, 0.9602], ["O", 0.3356, 0.1504, 0.9596], ["Be", 0.6178, 0.2148, 0.947], ["O", 0.6305, 0.488, 0.9113], ["Be", 0.2851, 0.2963, 0.7013], ["Be", 0.2734, 0.2422, 0.8159], ["Be", 0.5158, 0.3272, 0.9025], ["Si", 0.7362, 0.56, 0.8088], ["Si", 0.5652, 0.1728, 0.7161], ["Be", 0.8669, 0.7113, 0.7023], ["O", 0.3288, 0.6159, 0.8714], ["O", 0.9438, 0.8377, 0.915], ["O", 0.8978, 0.0921, 0.7913], ["O", 0.0982, 0.2023, 0.8801], ["O", 0.8492, 0.0062, 0.9006], ["O", 0.0188, 0.9952, 0.6461], ["Be", 0.9218, 0.8465, 0.6581], ["Be", 0.9529, 0.4273, 0.901], ["O", 0.9016, 0.7092, 0.6437], ["O", 0.3347, 0.6513, 0.9614], ["O", 0.3512, 0.2869, 0.911], ["O", 0.3563, 0.5969, 0.8102], ["Be", 0.7969, 0.4885, 0.9464], ["O", 0.5358, 0.1228, 0.7892], ["Be", 0.4022, 0.069, 0.9399], ["O", 0.9131, 0.2817, 0.7478], ["O", 0.9611, 0.2414, 0.8376], ["Be", 0.7092, 0.8833, 0.853], ["O", 0.7042, 0.0542, 0.7548], ["O", 0.5168, 0.666, 0.9156], ["Be", 0.5352, 0.9415, 0.8498], ["O", 0.3664, 0.1694, 0.8233], ["O", 0.3397, 0.8345, 0.6946], ["Be", 0.4926, 0.6943, 0.949], ["O", 0.8706, 0.6263, 0.8743], ["O", 0.7085, 0.6027, 0.7779], ["Be", 0.3766, 0.4315, 0.6637], ["Be", 0.2301, 0.4342, 0.7988], ["Be", 0.1571, 0.1108, 0.6611], ["O", 0.954, 0.6417, 0.6934], ["O", 0.5848, 0.314, 0.7305], ["Be", 0.9636, 0.3294, 0.8103], ["Be", 0.9709, 0.6344, 0.6605], ["Be", 0.9912, 0.9721, 0.933], ["O", 0.1448, 0.1641, 0.6916], ["O", 0.0068, 0.8504, 0.7762], ["Be", 0.5365, 0.0765, 0.8999], ["Si", 0.3433, 0.8348, 0.6606], ["O", 0.0442, 0.523, 0.8759], ["O", 0.1258, 0.1217, 0.829], ["Be", 0.9664, 0.7848, 0.9485], ["O", 0.522, 0.8469, 0.7783], ["O", 0.6528, 0.5648, 0.8383], ["Be", 0.837, 0.173, 0.7724], ["O", 0.3267, 0.2821, 0.7329], ["O", 0.0389, 0.454, 0.9603], ["O", 0.1951, 0.6614, 0.9195], ["Be", 0.1551, 0.9239, 0.7616], ["O", 0.7934, 0.8687, 0.7602], ["Be", 0.0149, 0.4252, 0.759], ["Be", 0.6762, 0.9051, 0.7647], ["Be", 0.6695, 0.2517, 0.8007], ["Be", 0.3343, 0.9069, 0.7218], ["Be", 0.688, 0.954, 0.8992], ["Be", 0.8084, 0.688, 0.8528], ["Be", 0.2488, 0.8305, 0.8387], ["Be", 0.0236, 0.1137, 0.7136], ["O", 0.582, 0.8487, 0.8745], ["Be", 0.49, 0.3712, 0.7193], ["O", 0.5301, 0.1954, 0.9187], ["O", 0.6775, 0.39, 0.8137], ["O", 0.3015, 0.1521, 0.6466], ["O", 0.9757, 0.5102, 0.6452], ["Be", 0.9417, 0.3725, 0.6588], ["O", 0.1646, 0.8924, 0.8235], ["Be", 0.3965, 0.1176, 0.7937]]}, "structure_after_r2scan": {"lattice_angstrom": [[9.567, 5.524, 0.0], [-9.567, 5.524, 0.0], [0.0, 0.0, 46.195]], "sites_fractional": [["Ga", 0.9954, 0.5029, 0.6057], ["Ga", 0.1702, 0.8355, 0.6074], ["Ga", 0.0035, 0.0017, 0.6061], ["Ga", 0.173, 0.3403, 0.608], ["Ga", 0.3341, 0.6694, 0.6064], ["Ga", 0.3291, 0.1666, 0.6073], ["Ga", 0.5014, 0.5092, 0.607], ["Ga", 0.6702, 0.8369, 0.6078], ["Ga", 0.5003, 0.9992, 0.6061], ["Ga", 0.6536, 0.3252, 0.609], ["Ga", 0.8379, 0.6694, 0.6056], ["Ga", 0.8355, 0.1709, 0.609], ["N", 0.1657, 0.6666, 0.5931], ["N", 0.3355, 0.0032, 0.5932], ["N", 0.1656, 0.1711, 0.5931], ["N", 0.334, 0.5055, 0.5924], ["N", 0.5026, 0.8348, 0.5929], ["N", 0.495, 0.3373, 0.5941], ["N", 0.6718, 0.6715, 0.5933], ["N", 0.8359, 0.0048, 0.5945], ["N", 0.6678, 0.1666, 0.594], ["N", 0.823, 0.4942, 0.5936], ["N", 0.0062, 0.8368, 0.5923], ["N", 0.0028, 0.3371, 0.5945], ["Ga", 0.1669, 0.6668, 0.551], ["Ga", 0.3334, 0.0005, 0.5511], ["Ga", 0.1668, 0.1676, 0.5512], ["Ga", 0.3331, 0.5005, 0.5509], ["Ga", 0.5006, 0.8335, 0.551], ["Ga", 0.4994, 0.3341, 0.5517], ["Ga", 0.6672, 0.6673, 0.5512], ["Ga", 0.8334, 0.0009, 0.5517], ["Ga", 0.6672, 0.167, 0.5516], ["Ga", 0.8309, 0.4986, 0.5513], ["Ga", 0.0014, 0.8341, 0.5507], ["Ga", 0.0008, 0.3335, 0.5518], ["N", 0.0, 0.5, 0.5373], ["N", 0.1667, 0.8333, 0.5373], ["N", 0.0, 0.0, 0.5373], ["N", 0.1667, 0.3333, 0.5373], ["N", 0.3333, 0.6667, 0.5373], ["N", 0.3333, 0.1667, 0.5373], ["N", 0.5, 0.5, 0.5373], ["N", 0.6667, 0.8333, 0.5373], ["N", 0.5, 0.0, 0.5373], ["N", 0.6667, 0.3333, 0.5373], ["N", 0.8333, 0.6667, 0.5373], ["N", 0.8333, 0.1667, 0.5373], ["Ga", 0.0, 0.5, 0.4949], ["Ga", 0.1667, 0.8333, 0.4949], ["Ga", 0.0, 0.0, 0.4949], ["Ga", 0.1667, 0.3333, 0.4949], ["Ga", 0.3333, 0.6667, 0.4949], ["Ga", 0.3333, 0.1667, 0.4949], ["Ga", 0.5, 0.5, 0.4949], ["Ga", 0.6667, 0.8333, 0.4949], ["Ga", 0.5, 0.0, 0.4949], ["Ga", 0.6667, 0.3333, 0.4949], ["Ga", 0.8333, 0.6667, 0.4949], ["Ga", 0.8333, 0.1667, 0.4949], ["N", 0.1667, 0.6667, 0.4811], ["N", 0.3333, 1.0, 0.4811], ["N", 0.1667, 0.1667, 0.4811], ["N", 0.3333, 0.5, 0.4811], ["N", 0.5, 0.8333, 0.4811], ["N", 0.5, 0.3333, 0.4811], ["N", 0.6667, 0.6667, 0.4811], ["N", 0.8333, 1.0, 0.4811], ["N", 0.6667, 0.1667, 0.4811], ["N", 0.8333, 0.5, 0.4811], ["N", 0.0, 0.8333, 0.4811], ["N", 1.0, 0.3333, 0.4811], ["Ga", 0.1667, 0.6667, 0.4387], ["Ga", 0.3333, 1.0, 0.4387], ["Ga", 0.1667, 0.1667, 0.4387], ["Ga", 0.3333, 0.5, 0.4387], ["Ga", 0.5, 0.8333, 0.4387], ["Ga", 0.5, 0.3333, 0.4387], ["Ga", 0.6667, 0.6667, 0.4387], ["Ga", 0.8333, 1.0, 0.4387], ["Ga", 0.6667, 0.1667, 0.4387], ["Ga", 0.8333, 0.5, 0.4387], ["Ga", 0.0, 0.8333, 0.4387], ["Ga", 1.0, 0.3333, 0.4387], ["N", 0.0, 0.5, 0.4248], ["N", 0.1667, 0.8333, 0.4248], ["N", 0.0, 0.0, 0.4248], ["N", 0.1667, 0.3333, 0.4248], ["N", 0.3333, 0.6667, 0.4248], ["N", 0.3333, 0.1667, 0.4248], ["N", 0.5, 0.5, 0.4248], ["N", 0.6667, 0.8333, 0.4248], ["N", 0.5, 0.0, 0.4248], ["N", 0.6667, 0.3333, 0.4248], ["N", 0.8333, 0.6667, 0.4248], ["N", 0.8333, 0.1667, 0.4248], ["Ga", 0.0, 0.5, 0.3825], ["Ga", 0.1667, 0.8333, 0.3825], ["Ga", 0.0, 0.0, 0.3825], ["Ga", 0.1667, 0.3333, 0.3825], ["Ga", 0.3333, 0.6667, 0.3825], ["Ga", 0.3333, 0.1667, 0.3825], ["Ga", 0.5, 0.5, 0.3825], ["Ga", 0.6667, 0.8333, 0.3825], ["Ga", 0.5, 0.0, 0.3825], ["Ga", 0.6667, 0.3333, 0.3825], ["Ga", 0.8333, 0.6667, 0.3825], ["Ga", 0.8333, 0.1667, 0.3825], ["N", 0.1667, 0.6667, 0.3686], ["N", 0.3333, 1.0, 0.3686], ["N", 0.1667, 0.1667, 0.3686], ["N", 0.3333, 0.5, 0.3686], ["N", 0.5, 0.8333, 0.3686], ["N", 0.5, 0.3333, 0.3686], ["N", 0.6667, 0.6667, 0.3686], ["N", 0.8333, 1.0, 0.3686], ["N", 0.6667, 0.1667, 0.3686], ["N", 0.8333, 0.5, 0.3686], ["N", 0.0, 0.8333, 0.3686], ["N", 1.0, 0.3333, 0.3686], ["H", 0.3333, 1.0, 0.3465], ["H", 0.1667, 0.1667, 0.3465], ["H", 0.3333, 0.5, 0.3465], ["H", 0.5, 0.8333, 0.3465], ["H", 0.6667, 0.6667, 0.3465], ["H", 0.6667, 0.1667, 0.3465], ["H", 0.8333, 0.5, 0.3465], ["H", 0.0, 0.8333, 0.3465], ["H", 1.0, 0.3333, 0.3465], ["Ga", 0.0039, 0.4922, 0.9996], ["Ga", 0.1579, 0.8251, 0.999], ["Ga", 0.9934, 0.9882, 0.001], ["Ga", 0.1725, 0.3302, 0.0004], ["Ga", 0.3337, 0.665, 0.0015], ["Ga", 0.3323, 0.1628, 0.0011], ["Ga", 0.503, 0.5079, 0.9979], ["Ga", 0.664, 0.8375, 0.9977], ["Ga", 0.4996, 0.003, 0.0008], ["Ga", 0.6695, 0.3343, 0.0025], ["Ga", 0.8323, 0.6613, 0.0], ["Ga", 0.8314, 0.1642, 0.0008], ["N", 0.1648, 0.6628, 0.0136], ["N", 0.3281, 0.9941, 0.0131], ["N", 0.1634, 0.1583, 0.0137], ["N", 0.3349, 0.4981, 0.0145], ["N", 0.4978, 0.8352, 0.0143], ["N", 0.4991, 0.3356, 0.0126], ["N", 0.67, 0.672, 0.013], ["N", 0.8309, 0.9978, 0.0136], ["N", 0.6663, 0.1663, 0.0153], ["N", 0.8392, 0.4978, 0.0144], ["N", 0.9973, 0.8255, 0.0153], ["N", 0.003, 0.3265, 0.014], ["Ga", 0.1662, 0.6663, 0.0559], ["Ga", 0.3322, 0.9984, 0.0559], ["Ga", 0.1656, 0.1654, 0.0561], ["Ga", 0.334, 0.4998, 0.0563], ["Ga", 0.5002, 0.8337, 0.0562], ["Ga", 0.4998, 0.3348, 0.0558], ["Ga", 0.6674, 0.6682, 0.0554], ["Ga", 0.8323, 0.9991, 0.0559], ["Ga", 0.6668, 0.1664, 0.0569], ["Ga", 0.8352, 0.5007, 0.0564], ["Ga", 0.9997, 0.8319, 0.0566], ["Ga", 0.0005, 0.3325, 0.0562], ["N", 0.0, 0.5, 0.0701], ["N", 0.1667, 0.8333, 0.0701], ["N", 0.0, 0.0, 0.0701], ["N", 0.1667, 0.3333, 0.0701], ["N", 0.3333, 0.6667, 0.0701], ["N", 0.3333, 0.1667, 0.0701], ["N", 0.5, 0.5, 0.0701], ["N", 0.6667, 0.8333, 0.0701], ["N", 0.5, 0.0, 0.0701], ["N", 0.6667, 0.3333, 0.0701], ["N", 0.8333, 0.6667, 0.0701], ["N", 0.8333, 0.1667, 0.0701], ["Ga", 0.0, 0.5, 0.1124], ["Ga", 0.1667, 0.8333, 0.1124], ["Ga", 0.0, 0.0, 0.1124], ["Ga", 0.1667, 0.3333, 0.1124], ["Ga", 0.3333, 0.6667, 0.1124], ["Ga", 0.3333, 0.1667, 0.1124], ["Ga", 0.5, 0.5, 0.1124], ["Ga", 0.6667, 0.8333, 0.1124], ["Ga", 0.5, 0.0, 0.1124], ["Ga", 0.6667, 0.3333, 0.1124], ["Ga", 0.8333, 0.6667, 0.1124], ["Ga", 0.8333, 0.1667, 0.1124], ["N", 0.1667, 0.6667, 0.1263], ["N", 0.3333, 1.0, 0.1263], ["N", 0.1667, 0.1667, 0.1263], ["N", 0.3333, 0.5, 0.1263], ["N", 0.5, 0.8333, 0.1263], ["N", 0.5, 0.3333, 0.1263], ["N", 0.6667, 0.6667, 0.1263], ["N", 0.8333, 1.0, 0.1263], ["N", 0.6667, 0.1667, 0.1263], ["N", 0.8333, 0.5, 0.1263], ["N", 0.0, 0.8333, 0.1263], ["N", 1.0, 0.3333, 0.1263], ["Ga", 0.1667, 0.6667, 0.1687], ["Ga", 0.3333, 1.0, 0.1687], ["Ga", 0.1667, 0.1667, 0.1687], ["Ga", 0.3333, 0.5, 0.1687], ["Ga", 0.5, 0.8333, 0.1687], ["Ga", 0.5, 0.3333, 0.1687], ["Ga", 0.6667, 0.6667, 0.1687], ["Ga", 0.8333, 1.0, 0.1687], ["Ga", 0.6667, 0.1667, 0.1687], ["Ga", 0.8333, 0.5, 0.1687], ["Ga", 0.0, 0.8333, 0.1687], ["Ga", 1.0, 0.3333, 0.1687], ["N", 0.0, 0.5, 0.1825], ["N", 0.1667, 0.8333, 0.1825], ["N", 0.0, 0.0, 0.1825], ["N", 0.1667, 0.3333, 0.1825], ["N", 0.3333, 0.6667, 0.1825], ["N", 0.3333, 0.1667, 0.1825], ["N", 0.5, 0.5, 0.1825], ["N", 0.6667, 0.8333, 0.1825], ["N", 0.5, 0.0, 0.1825], ["N", 0.6667, 0.3333, 0.1825], ["N", 0.8333, 0.6667, 0.1825], ["N", 0.8333, 0.1667, 0.1825], ["Ga", 0.0, 0.5, 0.2249], ["Ga", 0.1667, 0.8333, 0.2249], ["Ga", 0.0, 0.0, 0.2249], ["Ga", 0.1667, 0.3333, 0.2249], ["Ga", 0.3333, 0.6667, 0.2249], ["Ga", 0.3333, 0.1667, 0.2249], ["Ga", 0.5, 0.5, 0.2249], ["Ga", 0.6667, 0.8333, 0.2249], ["Ga", 0.5, 0.0, 0.2249], ["Ga", 0.6667, 0.3333, 0.2249], ["Ga", 0.8333, 0.6667, 0.2249], ["Ga", 0.8333, 0.1667, 0.2249], ["N", 0.1667, 0.6667, 0.2387], ["N", 0.3333, 1.0, 0.2387], ["N", 0.1667, 0.1667, 0.2387], ["N", 0.3333, 0.5, 0.2387], ["N", 0.5, 0.8333, 0.2387], ["N", 0.5, 0.3333, 0.2387], ["N", 0.6667, 0.6667, 0.2387], ["N", 0.8333, 1.0, 0.2387], ["N", 0.6667, 0.1667, 0.2387], ["N", 0.8333, 0.5, 0.2387], ["N", 0.0, 0.8333, 0.2387], ["N", 1.0, 0.3333, 0.2387], ["H", 0.3333, 1.0, 0.2608], ["H", 0.1667, 0.1667, 0.2608], ["H", 0.3333, 0.5, 0.2608], ["H", 0.5, 0.8333, 0.2608], ["H", 0.6667, 0.6667, 0.2608], ["H", 0.6667, 0.1667, 0.2608], ["H", 0.8333, 0.5, 0.2608], ["H", 0.0, 0.8333, 0.2608], ["H", 1.0, 0.3333, 0.2608], ["O", 0.4829, 0.9772, 0.6473], ["O", 0.4921, 0.0548, 0.866], ["O", 0.0548, 0.0986, 0.7477], ["Be", 0.1829, 0.5763, 0.9471], ["Be", 0.5411, 0.0194, 0.7651], ["O", 0.2497, 0.3035, 0.7866], ["Be", 0.1933, 0.6315, 0.8868], ["Be", 0.4598, 0.5759, 0.7072], ["Be", 0.6656, 0.5673, 0.7452], ["O", 0.1743, 0.7825, 0.8712], ["O", 0.8816, 0.6757, 0.8199], ["Be", 0.0137, 0.8067, 0.8076], ["O", 0.6848, 0.9867, 0.8337], ["Si", 0.2179, 0.1961, 0.7591], ["O", 0.0732, 0.4188, 0.7907], ["O", 0.9565, 0.9225, 0.9639], ["O", 0.3031, 0.4613, 0.695], ["Be", 0.8419, 0.7633, 0.7627], ["Be", 0.8114, 0.1058, 0.8182], ["O", 0.2574, 0.0793, 0.772], ["O", 0.9504, 0.2957, 0.913], ["Be", 0.167, 0.4042, 0.6762], ["Si", 0.3722, 0.7562, 0.7991], ["O", 0.2221, 0.3869, 0.8361], ["O", 0.2006, 0.8196, 0.6462], ["Be", 0.6529, 0.0196, 0.9487], ["O", 0.5197, 0.0631, 0.9612], ["Be", 0.195, 0.0374, 0.8393], ["O", 0.7943, 0.2436, 0.8015], ["O", 0.8762, 0.0968, 0.7057], ["Be", 0.2059, 0.164, 0.8936], ["O", 0.4221, 0.3394, 0.6843], ["O", 0.8466, 0.2081, 0.6487], ["O", 0.5139, 0.3068, 0.868], ["Be", 0.7962, 0.1574, 0.7255], ["O", 0.8031, 0.8269, 0.8607], ["Be", 0.8684, 0.8794, 0.8916], ["O", 0.6606, 0.8238, 0.6472], ["O", 0.8448, 0.636, 0.9603], ["Be", 0.2407, 0.9301, 0.8886], ["Be", 0.9025, 0.1925, 0.6797], ["Be", 0.3057, 0.5502, 0.8432], ["Be", 0.9166, 0.0085, 0.769], ["O", 0.8262, 0.6595, 0.7353], ["O", 0.6308, 0.0384, 0.9151], ["O", 0.299, 0.9425, 0.9191], ["Si", 0.0891, 0.2379, 0.8468], ["Be", 0.5568, 0.5663, 0.9278], ["O", 0.6944, 0.1779, 0.7047], ["Be", 0.9586, 0.1707, 0.9005], ["Be", 0.2071, 0.7972, 0.9337], ["Be", 0.6927, 0.8041, 0.6795], ["O", 0.0189, 0.564, 0.7478], ["O", 0.2475, 0.0637, 0.873], ["Be", 0.9351, 0.5979, 0.7261], ["Be", 0.4238, 0.1519, 0.858], ["O", 0.8105, 0.164, 0.9607], ["Si", 0.258, 0.2304, 0.9417], ["Be", 0.147, 0.7053, 0.7564], ["O", 0.2173, 0.3214, 0.9617], ["Be", 0.4642, 0.7071, 0.8884], ["O", 0.1837, 0.8436, 0.7398], ["O", 0.0165, 0.3534, 0.684], ["O", 0.4587, 0.0238, 0.7368], ["Be", 0.0086, 0.6456, 0.8729], ["O", 0.454, 0.1241, 0.6875], ["O", 0.5433, 0.7121, 0.6911], ["Be", 0.5919, 0.4059, 0.8445], ["O", 0.834, 0.814, 0.6875], ["Be", 0.5053, 0.6932, 0.6572], ["O", 0.8449, 0.4671, 0.9169], ["O", 0.5816, 0.2591, 0.6459], ["O", 0.4869, 0.5462, 0.6453], ["Be", 0.9289, 0.303, 0.946], ["Be", 0.7719, 0.5333, 0.9], ["O", 0.233, 0.7287, 0.7833], ["Be", 0.5518, 0.1242, 0.6624], ["O", 0.6926, 0.3514, 0.9627], ["O", 0.3649, 0.7056, 0.6471], ["Be", 0.4349, 0.2286, 0.6656], ["O", 0.1188, 0.8001, 0.9593], ["O", 0.3828, 0.8452, 0.8292], ["O", 0.1204, 0.109, 0.9246], ["O", 0.5374, 0.5263, 0.7278], ["O", 0.2123, 0.3614, 0.6474], ["O", 0.5239, 0.5698, 0.9605], ["O", 0.6168, 0.8647, 0.96], ["O", 0.3311, 0.1532, 0.9594], ["Be", 0.6085, 0.2163, 0.9467], ["O", 0.622, 0.4896, 0.9113], ["Be", 0.2764, 0.2929, 0.7012], ["Be", 0.2625, 0.2282, 0.8143], ["Be", 0.5069, 0.3305, 0.9024], ["Si", 0.7254, 0.5573, 0.8093], ["Si", 0.5522, 0.1664, 0.7165], ["Be", 0.8526, 0.7043, 0.7027], ["O", 0.3219, 0.6232, 0.8719], ["O", 0.9456, 0.8417, 0.9146], ["O", 0.8908, 0.0935, 0.791], ["O", 0.0943, 0.2081, 0.8805], ["O", 0.846, 0.0084, 0.9005], ["O", 0.0124, 0.9888, 0.6463], ["Be", 0.9126, 0.8406, 0.6583], ["Be", 0.9463, 0.428, 0.9014], ["O", 0.8896, 0.702, 0.6441], ["O", 0.3307, 0.6548, 0.9618], ["O", 0.3447, 0.2912, 0.9113], ["O", 0.3449, 0.6009, 0.8104], ["Be", 0.7955, 0.4893, 0.947], ["O", 0.5258, 0.1192, 0.7894], ["Be", 0.3951, 0.0694, 0.9393], ["O", 0.9015, 0.2798, 0.7477], ["O", 0.9478, 0.236, 0.838], ["Be", 0.7009, 0.8811, 0.8529], ["O", 0.6937, 0.0509, 0.755], ["O", 0.5093, 0.6684, 0.9158], ["Be", 0.5319, 0.9484, 0.8493], ["O", 0.357, 0.1633, 0.8235], ["O", 0.3326, 0.8285, 0.6949], ["Be", 0.4883, 0.6982, 0.9492], ["O", 0.8599, 0.6245, 0.8745], ["O", 0.6956, 0.5995, 0.7785], ["Be", 0.3702, 0.4286, 0.6635], ["Be", 0.2176, 0.4345, 0.8001], ["Be", 0.1503, 0.1046, 0.6611], ["O", 0.9331, 0.6279, 0.6939], ["O", 0.5721, 0.3073, 0.7311], ["Be", 0.9518, 0.3264, 0.8107], ["Be", 0.9465, 0.6181, 0.6611], ["Be", 0.9901, 0.9731, 0.9333], ["O", 0.137, 0.1582, 0.6916], ["O", 0.9978, 0.8469, 0.7765], ["Be", 0.5457, 0.0908, 0.8982], ["Si", 0.34, 0.8322, 0.6608], ["O", 0.0367, 0.5234, 0.8762], ["O", 0.1205, 0.1259, 0.83], ["Be", 0.9629, 0.785, 0.949], ["O", 0.5092, 0.846, 0.7786], ["O", 0.6424, 0.5647, 0.8385], ["Be", 0.8257, 0.1718, 0.7723], ["O", 0.3161, 0.2814, 0.7332], ["O", 0.0345, 0.4555, 0.9606], ["O", 0.1891, 0.6612, 0.9201], ["Be", 0.1442, 0.9227, 0.7612], ["O", 0.7826, 0.8663, 0.7609], ["Be", 0.0017, 0.4227, 0.7596], ["Be", 0.6638, 0.9017, 0.7649], ["Be", 0.6582, 0.2485, 0.8012], ["Be", 0.3231, 0.9012, 0.7216], ["Be", 0.6854, 0.9582, 0.8992], ["Be", 0.7989, 0.6871, 0.853], ["Be", 0.2376, 0.8323, 0.8398], ["Be", 0.0146, 0.1076, 0.7134], ["O", 0.5781, 0.8529, 0.875], ["Be", 0.4811, 0.3678, 0.7196], ["O", 0.5227, 0.1966, 0.9181], ["O", 0.6653, 0.387, 0.8143], ["O", 0.295, 0.1506, 0.6465], ["O", 0.9647, 0.5034, 0.6454], ["Be", 0.9356, 0.3672, 0.6589], ["O", 0.1523, 0.8924, 0.8246], ["Be", 0.3861, 0.1116, 0.7939]]}, "definitions": "The barrier for holes is the channel's valence edge less the insulator's, and that for electrons is the insulator's conduction edge less the channel's. By our own rule, the glass's valence edge passes over one filled level for every 20 anions, which in oxides usually puts it 0.2 to 0.7 eV under the highest, and with nitrogen can put it further. Its conduction edge passes over up to as many empty levels that are spread over fewer than ten atoms.", "run_times": ["r²SCAN and HSE06 on the channel's crystal (4 atoms): 11 s on 16 vCPUs (Intel Xeon).", "melt, quench and vibrations of the glass with PET-MAD, 6 runs (145 atoms): 2,583 to 5,007 s each on 4 vCPUs (AMD EPYC).", "r²SCAN relaxation of the glass in the DFT code, 6 runs (145 atoms): 66 to 202 s each on 16 vCPUs (AMD EPYC).", "levels of the glass in the DFT code, once with HSE06 and twice with dielectric-dependent PBE0, 6 runs (145 atoms): 202 to 421 s each on 16 vCPUs (AMD EPYC, Intel Xeon).", "melt and quench of the insulator on the channel with PET-MAD, 10 runs (330 atoms): 1,390 to 1,966 s each on 16 vCPUs (AMD EPYC).", "r²SCAN relaxation of the stack in the DFT code, 10 runs (420 atoms): 330 to 718 s each on 16 vCPUs (AMD EPYC, Intel Xeon)."]}